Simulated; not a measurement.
{"formula": "CsMgVO4", "space_group": "P2_1/m", "property": "relaxed structure and formation energy", "method": {"name": "r²SCAN", "program": "dft", "known_error": "On oxides and halides in our tests, it missed measured formation enthalpies by 0.07 eV per atom and volumes by 1% on average. Its competing phases and elements may have used any of our builds. Put on one zero, their energies agreed within 0.13 meV per atom in nine of ten, but about one magnetic run in fifty ended in another state."}, "notes": ["The hull is built from a list of measured and predicted phases of these elements, in the same method. Most of those were relaxed by a learned potential and then loosely by DFT, which in a few left the potential's cell as it was.", "In our tests the cohesive energies of 22 transition metals missed by 0.4 eV per atom on average, and a compound carries its elements' errors in proportion.", "A label such as O1 counts that element's sites, in the structure's order.", "The formation energy is relative to bcc Cs, hcp Mg, bcc V and O₂ molecules.", "In a chromate or an alkali metal's vanadate, the gap in r²SCAN can be too wide, as four were by 15 to 23% in our tests."], "structure": {"cell": {"a": 5.307, "b": 5.515, "c": 9.74, "beta": 86.72}, "sites": [["Cs", "2e", 0.2089, 0.25, 0.1648], ["Mg", "2e", 0.8715, 0.25, 0.5243], ["V", "2e", 0.2789, 0.25, 0.695], ["O", "2e", 0.199, 0.25, 0.862], ["O", "2e", 0.5987, 0.25, 0.666], ["O", "4f", 0.1319, 0.0109, 0.6147]], "relaxed_in": "r²SCAN", "before_relaxation": {"source": "a calculated one from the Alexandria database", "space_group": "P2_1/m", "cell": {"a": 5.402, "b": 5.615, "c": 9.605, "beta": 92.52}, "sites": [["Cs", "2e", 0.1888, 0.25, 0.1695], ["Mg", "2e", 0.8738, 0.25, 0.5236], ["V", "2e", 0.3106, 0.25, 0.6996], ["O", "2e", 0.2677, 0.25, 0.8723], ["O", "2e", 0.6237, 0.25, 0.6654], ["O", "4f", 0.1465, 0.0104, 0.618]]}}, "values": {"formation_energy_eV_per_atom": -2.661, "energy_above_hull_meV_per_atom": 35, "cohesive_energy_eV_per_atom": 5.29, "band_gap_eV": 3.98, "gap_is_direct": false, "least_direct_gap_eV": 4.0, "density_g_per_cm3": 3.18, "volume_Å3_per_atom": 20.33, "magnetic_order": "none", "dimensions_of_bonding": 3, "is_polar": false, "nearest_neighbours_Å": {"V–O": 1.66, "Mg–O": 1.94, "Cs–O": 2.95}, "neighbours": {"Cs": "7 O at 2.95 to 3.52 Å [2 more O at 4.18 Å]", "Mg": "5 O (1 at 1.94, 2 at 1.98 and 2 at 2.14 Å) [MgO₅ square pyramid]", "V": "4 O (1 at 1.66, 1 at 1.70 and 2 at 1.74 Å) [VO₄ tetrahedron, angles 99 to 113°]", "O1": "1 V at 1.66 Å and 3 Cs (1 at 2.95 and 2 at 3.52 Å)", "O2": "1 V at 1.70 Å, 1 Mg at 1.94 Å and 2 Cs at 3.40 Å", "O3": "1 V at 1.74 Å, 2 Mg at 1.98 and 2.14 Å and 1 Cs at 3.08 Å"}, "shortest_distances_of_other_pairs_Å": {"Mg–V": 2.8, "Mg–Mg": 3.1, "Cs–Mg": 3.84, "Cs–V": 3.97}, "lowest_mixture_of_other_formulas": [{"formula": "Cs2MgV2O7", "space_group": "P4_2/mnm", "share_of_atoms": 0.857, "formation_energy_eV_per_atom": -2.635, "structure_is_by_analogy": true}, {"formula": "MgO", "space_group": "Fm-3m", "share_of_atoms": 0.143, "formation_energy_eV_per_atom": -2.973, "structure_is_from": "the Materials Project"}], "energy_above_that_mixture_meV_per_atom": 22}, "notes_on_the_results": {"notes": ["DFT reaches this structure both by itself and after a learned potential has taken the relaxation's first steps. No distortion of lower symmetry was looked for, except any that an order of spins or orbitals brings, so the crystal may be unstable against one.", "Through its 5 O, Mg shares edges with 2 Mg and 1 V, and corners with 3 V. Through its 4 O, V shares an edge with 1 Mg, and corners with 3 Mg. That count leaves out Cs.", "The crystal lies 35 meV per atom above another structure of this formula, one from our own calculations in space group P6_3. That structure has a formation energy of −2.696 eV per atom and 18.7 Å³ per atom, and is listed with 14 atoms in its primitive cell. On its own mesh of k-points, that structure's gap is 4.2 eV in r²SCAN.", "No moments survive from a start with parallel spins.", "The band gap is indirect, from Γ to the zone-boundary point k = (0.5, 0, 0.5). The least direct gap lies at the zone-boundary point k = (0.5, 0, 0). Here k is in the reciprocal axes of the conventional cell."]}, "run_times": {"relaxation_and_ground_state": ["The learned potential PET-OMat, first guess at the structure, which DFT may not use (14 atoms): 14 s on 4 vCPUs (AMD EPYC).", "r²SCAN single point, 3 runs (14 atoms): from 19 s (36 k-points, spin-polarised) to 31 s (144 k-points) on 4 vCPUs (Intel Xeon), summing to 69 s.", "r²SCAN relaxation (14 atoms, 36 k-points, 7 steps): 17 s on 16 vCPUs (Intel Xeon).", "r²SCAN relaxation (14 atoms, 24 k-points, 7 steps): 29 s on 4 vCPUs (Intel Xeon).", "r²SCAN single point with band energies (14 atoms, 36 k-points, bands at 94 k-points): 11 s on 16 vCPUs (Intel Xeon).", "r²SCAN single point with band energies (14 atoms, 36 k-points, bands at 25 k-points): 22 s on 4 vCPUs (Intel Xeon).", "Together these used 16 vCPU-minutes."]}}